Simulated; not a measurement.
{"formula": "Cu3Mo2O8(OH)2", "space_group": "P2_1/c", "property": "magnetic ground state among collinear orders", "method": {"name": "r²SCAN+U (U = 3 eV on Cu and 2.7 eV on Mo)", "program": "dft", "known_error": "It can choose the wrong order, or give one to a crystal that really has none, and on three antiferromagnets of divalent Cu in our tests, r²SCAN with a U made the strongest coupling 1.3 to 1.9 times the measured one. Its competing phases and elements may have used any of our builds. Put on one zero, their energies agreed within 0.13 meV per atom in nine of ten, but about one magnetic run in fifty ended in another state."}, "notes": ["The moments are spins alone, and a site's is that within a sphere whose radius is about 0.4 of its atom's shortest bond.", "A label such as Cu1 counts that element's sites, in the structure's order.", "In our tests on ten oxides and oxychlorides of divalent Cu, the gap in r²SCAN with a U missed measured ones by 0.4 eV on average, and was from 1.0 too narrow to 0.4 too wide."], "caution": "Some of these results are doubtful; see the notes after them.", "values": {"magnetic_order": "ferrimagnetic", "kind_of_order_is_decided_in_this_method": false, "net_moment_μB_per_formula_unit": 1.0, "magnetisation_T": 0.056, "site_moments_μB": {"Cu1": -0.73, "Cu2": 0.74, "O1": 0.04, "O2": 0.03, "O3": -0.04, "O5": 0.03}, "list_of_orders": [{"order": "the ground state's order (spins opposed in none of the Cu2–Cu2 pairs at 3.01 Å, all of the Cu1–Cu2 pairs at 3.17 Å, none of the Cu2–Cu2 pairs at 4.72 Å and none at 5.67 Å)", "energy_meV_per_magnetic_atom": -1.0}, {"order": "spins opposed in none of the Cu2–Cu2 pairs at 3.01 Å, all of the Cu1–Cu2 pairs at 3.17 Å, none of the Cu2–Cu2 pairs at 4.72 Å and all at 5.67 Å", "energy_meV_per_magnetic_atom": -0.6}, {"order": "spins opposed in none of the Cu2–Cu2 pairs at 3.01 Å, half of the Cu1–Cu2 pairs at 3.17 Å, none of the Cu2–Cu2 pairs at 4.72 Å and none at 5.67 Å", "energy_meV_per_magnetic_atom": -0.5}, {"order": "parallel spins", "energy_meV_per_magnetic_atom": 0}, {"order": "spins opposed in all of the Cu2–Cu2 pairs at 3.01 Å, half of the Cu1–Cu2 pairs at 3.17 Å, all of the Cu2–Cu2 pairs at 4.72 Å and none at 5.67 Å", "energy_meV_per_magnetic_atom": 0.1}]}, "structure": {"cell": {"a": 5.396, "b": 14.001, "c": 7.184, "beta": 129.43}, "sites": [["Cu", "2a", 0, 0, 0], ["Cu", "4e", 0.3787, 0.0935, 0.5179], ["Mo", "4e", 0.419, 0.6539, 0.3763], ["O", "4e", 0.039, 0.6295, 0.0892], ["O", "4e", 0.2088, 0.531, 0.8422], ["O", "4e", 0.2676, 0.113, 0.1229], ["O", "4e", 0.4418, 0.5907, 0.5966], ["O", "4e", 0.4554, 0.7231, 0.9376], ["H", "4e", 0.088, 0.5679, 0.8759]], "relaxed_in": "r²SCAN+U (U = 3 eV on Cu and 2.7 eV on Mo)", "starting_structure": "a measured one from the Crystallography Open Database"}, "ground_state": {"method": "r²SCAN+U", "program": "dft", "energy_above_hull_meV_per_atom": 0}, "notes_on_the_results": {"notes": ["By their coarse meshes of k-points, the list's energies can be several meV off.", "The magnetic order is undecided, since the lowest states are too close to rank with confidence. One of them has opposed spins and no net moment, and the values are for another. Spins are parallel out to 3.01 Å, and opposed in all of the Cu1–Cu2 pairs at 3.17 Å and in all at 3.19 Å.", "This is the lowest state found from 22 collinear starts. The list's distances and energies, per Cu, are from rougher runs with fewer k-points, on the structure relaxed from parallel spins. With the full k-points, and relaxed only where that promised a gain, this state lies 1.0 meV per Cu below parallel spins. Relaxing this order promised next to no gain, so its structure is the one to which the parallel start relaxed. The gap depends on the order: in r²SCAN+U and on the same k-points, another state, with opposed spins and no net moment, has a gap that is 0.05 eV wider. In the rougher runs, an opposed order at +0.3 meV per Cu has a gap in r²SCAN+U that is 0.25 eV wider than parallel spins'. The list leaves out further states, from −0.4 up.", "The electrons with a U may settle in several states, and this is the lowest that a search found in this cell."]}}